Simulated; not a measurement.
{"formula": "RbV3O8", "space_group": "P2_1/m", "property": "Seebeck coefficient against doping and temperature", "of": {"carriers": "holes"}, "method": {"name": "Boltzmann equation at a constant relaxation time, on r²SCAN's bands with spin–orbit coupling", "program": "The DFT code and BoltzTraP2 26.3.1", "known_error": "In our only tests with gaps over 1 eV in r²SCAN, on three oxides and TiCoSb, whose gaps reach 2.2 eV, it fell short of all 14 measured coefficients, typically by a third. Our checks add no k-points between the lines that a note describes, so a value can occasionally be off by several times what they show, above all where many bands cross near an edge, as in a supercell."}, "notes": ["Each mass is that of one parabolic band with as many holes and the same conductivity or Seebeck coefficient.", "While one sign of carrier conducts, the coefficient depends on how the relaxation time changes with energy, and not on its length. The second set of values has scattering in proportion to the density of states, which in doped crystals missed measurements by more, nearly always falling short, and sometimes had the wrong sign.", "Doping only moves the Fermi level in the static crystal's bands, which is crude at 10²¹ per cm³. Phonon drag and polarons are left out, and whether the crystal can be so doped or so heated isn't calculated.", "The remaining notes are on the crystal's structure and ground state.", "In our tests on thirteen oxides of pentavalent V, the gap in r²SCAN was from 13% narrower than the measured one to 30% wider, and more often wider."], "caution": "Some of these results are doubtful; see the notes after them.", "structure": {"cell": {"a": 5.01, "b": 8.426, "c": 7.934, "beta": 97.01}, "sites": [["Rb", "2e", 0.0571, 0.25, 0.4391], ["V", "2e", 0.0768, 0.25, 0.9296], ["V", "4f", 0.4386, 0.5548, 0.1814], ["O", "2e", 0.4189, 0.25, 0.749], ["O", "2e", 0.8871, 0.25, 0.0759], ["O", "4f", 0.1138, 0.6006, 0.2237], ["O", "4f", 0.3186, 0.088, 0.9949], ["O", "4f", 0.435, 0.5627, 0.6729]], "relaxed_in": "r²SCAN", "starting_structure": "a calculated one from the Materials Project"}, "values": {"net_doping_per_cm3": [1e+18, 1e+19, 1e+20, 1e+21], "seebeck_coefficient_microvolt_per_K": {"300 K": [757, 559, 362, 171], "600 K": [812, 613, 415, 216], "900 K": [846, 647, 449, 250]}, "seebeck_coefficient_with_scattering_by_density_of_states_microvolt_per_K": {"300 K": [720, 522, 326, 146], "600 K": [796, 598, 400, 205], "900 K": [840, 641, 443, 247]}, "seebeck_coefficient_by_axis_microvolt_per_K": {"best conducting": {"300 K": [737, 539, 341, 198], "600 K": [821, 623, 424, 221], "900 K": [839, 641, 442, 241]}, "second": {"300 K": [791, 592, 394, 147], "600 K": [802, 603, 405, 209], "900 K": [851, 652, 454, 259]}, "third": {"300 K": [659, 461, 263, 76], "600 K": [780, 582, 386, 210], "900 K": [null, null, null, null]}}, "conductivity_over_relaxation_time_1e18_per_ohm_m_s": {"300 K": [0.0033, 0.033, 0.33, 3.2], "600 K": [0.0028, 0.028, 0.28, 2.7], "900 K": [0.0024, 0.024, 0.24, 2.3]}, "conductivity_over_relaxation_time_by_axis_1e18_per_ohm_m_s": {"best conducting": {"300 K": [0.005, 0.05, 0.5, 4.9], "600 K": [0.0045, 0.045, 0.45, 4.5], "900 K": [0.0039, 0.039, 0.38, 3.7]}, "second": {"300 K": [0.0044, 0.044, 0.45, 4.5], "600 K": [0.0037, 0.037, 0.37, 3.4], "900 K": [0.0031, 0.031, 0.31, 2.9]}, "third": {"300 K": [0.00049, 0.0049, 0.046, 0.26], "600 K": [0.00023, 0.0023, 0.022, 0.18], "900 K": [null, null, null, null]}}, "fermi_level_below_the_valence_band_top_eV": {"300 K": [-0.16, -0.11, -0.04, 0.03], "600 K": [-0.38, -0.26, -0.14, -0.01], "900 K": [-0.62, -0.44, -0.26, -0.07]}, "conductivity_mass_in_electron_masses": {"300 K": [8.5, 8.5, 8.5, 8.7], "600 K": [10, 10, 10, 10], "900 K": [12, 12, 12, 12]}, "seebeck_mass_in_electron_masses": {"300 K": [7.7, 7.7, 7.7, 7.4], "600 K": [5.9, 5.9, 5.8, 5.5], "900 K": [5.1, 5.1, 5.1, 4.9]}, "highest_power_factor_over_relaxation_time_1e10_W_per_m_K2_s": {"300 K": 9.4, "600 K": 12, "900 K": 14}, "doping_at_that_power_factor_per_cm3": {"300 K": 1e+21, "600 K": 1e+21, "900 K": 1e+21}, "seebeck_coefficient_at_that_power_factor_microvolt_per_K": {"300 K": 171, "600 K": 216, "900 K": 250}, "gap_of_these_bands_eV": 2.31}, "ground_state": {"method": "r²SCAN", "program": "dft", "energy_above_hull_meV_per_atom": 0, "magnetic_order": "none"}, "notes_on_the_results": {"notes": ["The holes are so heavy that they may hop rather than move in bands, which the calculation assumes.", "The bands have a gap of 2.31 eV, against a gap of 2.31 eV without spin–orbit coupling.", "Within 0.3 eV of their top, the valence bands have maxima at Γ (one valley), at the zone-boundary point k = (0, 0.5, 0) (one valley, 0.07 eV lower), at the zone-boundary point k = (0.5, 0.5, 0) (one valley, 0.19 eV lower) and at a point near k = (0.25, 0.5, −0.21) (2 valleys, 0.29 eV lower). Here k is in the reciprocal axes of the conventional cell. Valleys with a barrier of under 15 meV between them count as one. Where two bands cross, the interpolation can make the crossing look like a valley.", "The sums count the calculated bands' states within 1.2 eV of the band edges, with BoltzTraP2's limit on the Fermi function's argument (fd._FD_XMAX) set to 60. For the second set, our script finds the mean squared velocity at each energy in bins of 0.005 meV, on up to eight randomly shifted k-meshes.", "BoltzTraP2 interpolated the bands from 396 k-points that symmetry leaves distinct, and misses further points near the edges by about 1 meV. The crystal's lattice planes lie up to 8.4 Å apart, so each k-point near a band edge was put on a line of 16 across the zone, at right angles to those planes. As a check, the sums were repeated with lines of half as many, and with a Fourier series that is smoother from one line to the next, each time with other random shifts. That changes the given tables of Seebeck coefficients and conductivities by 5% or less, with a coefficient's size taken as at least 86 μV/K and at most 500. Any that it changes by over 5%, or doesn't give, is null, as is an axis's coefficient wherever its conductivity is. So is any mass or power factor that rests on one, or itself changes by over 10%, or whose best doping isn't settled.", "The values without an axis are for grains of all orientations side by side. In so low a symmetry the axes are the conductivity's principal ones, which are found anew at each doping and temperature. It can conduct under 5% as well along the third as it does at best, so the coefficient there is of little use.", "The highest power factor is sought among the dopings of 10¹⁷ to 10²¹ per cm³ that give the coefficient the carriers' own sign, and leave the Fermi level within 0.5 eV of the gap. At 300, 600 and 900 K it is still rising at one of those limits.", "The remaining notes are on the crystal's structure and ground state.", "Learned potentials relaxed some other structures of this formula and put them higher, and DFT didn't calculate them, so one may still be lower."]}, "run_times": {"this_property": ["r²SCAN+SOC single point with band energies, 2 runs (24 atoms, 36 k-points): 35 s (bands at 48 k-points) and 88 s (bands at 113 k-points) on 16 vCPUs (Intel Xeon).", "r²SCAN+SOC single point with band energies, 2 runs (24 atoms, 36 k-points): 2.9 min (bands at 140 k-points) and 7.1 min (bands at 141 k-points) on 16 vCPUs (Intel Xeon).", "BoltzTraP2, band interpolation and Boltzmann transport, 3 runs (24 atoms, 18 bands): from 16 s (204 irreducible k-points) to 28 s (396 irreducible k-points) on 4 vCPUs (AMD EPYC), summing to 63 s.", "BoltzTraP2, band interpolation and search for valleys (24 atoms, 18 bands, 121 irreducible k-points): 2 s on 4 vCPUs (Intel Xeon).", "Together these used 3.3 vCPU-hours."]}}